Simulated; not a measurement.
{"formula": "Sr5Rh", "space_group": "Pmma", "property": "electric field gradients and quadrupole couplings", "method": {"name": "r²SCAN", "program": "dft", "known_error": "In our tests on 74 crystals, 83 quadrupole couplings of various elements lay typically 10% from the measured ones, and within 25% four times in five, though small ones can be far off."}, "notes": ["The gradients are for atoms at rest. Vzz is the tensor's principal value of largest size. A coupling is the size of eQVzz/h, for the isotope's tabulated quadrupole moment Q (Stone, IAEA, INDC(NDS)-0833, 2021). A site's number counts its element's sites in the structure's order."], "caution": "Some of these results are doubtful; see the notes after them.", "values": {"sites": {"Sr1": {"Vzz_1e21_V_per_m2": -5.52, "asymmetry": 0.26, "Vzz_axis": "towards a neighbouring Rh", "isotope": "87Sr", "quadrupole_coupling_size_MHz": 40.7, "highest_NQR_line_MHz": 6.75}, "Sr2": {"Vzz_1e21_V_per_m2": -0.19, "asymmetry": 0.32, "Vzz_axis": "along b", "isotope": "87Sr", "quadrupole_coupling_size_MHz": 1.41, "highest_NQR_line_MHz": 0.234}, "Sr3": {"Vzz_1e21_V_per_m2": 4.68, "asymmetry": 0.35, "Vzz_axis": "along a", "isotope": "87Sr", "quadrupole_coupling_size_MHz": 34.5, "highest_NQR_line_MHz": 5.69}, "Sr4": {"Vzz_1e21_V_per_m2": 3.4, "asymmetry": 0.28, "Vzz_axis": "at 85° to its shortest bond (to Rh)", "isotope": "87Sr", "quadrupole_coupling_size_MHz": 25.1, "highest_NQR_line_MHz": 4.15}, "Rh": {"Vzz_1e21_V_per_m2": 2.52, "asymmetry": 0.16}}}, "structure": {"cell": {"a": 11.735, "b": 4.465, "c": 10.037}, "sites": [["Sr", "2a", 0, 0, 0], ["Sr", "2e", 0.25, 0, 0.3837], ["Sr", "2f", 0.25, 0.5, 0.0295], ["Sr", "4j", 0.09, 0.5, 0.6924], ["Rh", "2e", 0.25, 0, 0.8266]], "relaxed_in": "r²SCAN", "starting_structure": "a calculated one from the Alexandria database"}, "ground_state": {"method": "r²SCAN", "program": "dft", "energy_above_hull_meV_per_atom": 70, "magnetic_order": "none"}, "notes_on_the_results": {"notes": ["At Sr2, a coarser mesh of k-points changes the gradient by 16%.", "At Rh, a coarser mesh of k-points may change the gradient by up to a quarter, or by 0.04 × 10²¹ V/m² where it is small.", "The remaining notes are on the crystal's structure and ground state.", "Another structure of this formula, one built by analogy with a form of Ca₅Rh, in space group Pnma, lies 39 meV per atom below the crystal."]}, "run_times": {"this_property": ["r²SCAN single point with electric field gradients, 2 runs (12 atoms): 20 s (192 k-points) and 29 s (400 k-points) on 16 vCPUs (Intel Xeon)."]}}